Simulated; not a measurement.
{"formula": "TiVS4", "space_group": "C2/m", "property": "magnetocrystalline anisotropy and orbital moments", "method": {"name": "r²SCAN with spin–orbit coupling, in the projected form, by second variation, summed by tetrahedra", "program": "dft", "known_error": "On 20 ferromagnetic metals in our tests, given their measured structures and orders, it had the measured easy direction for 16 and the anisotropy constant within a factor of two for 10, but another order can reverse its sign. r²SCAN has no unique form for spins that can tilt. On 60 random magnets with small cells, in the DFT code but with smearing, older PAW data and coarser k-meshes, the spin–orbit part in its multicollinear form, which we trust less, differed from the projected form's by a median of 21%, and had the other sign for 6. In the projected form, second variation came within 10% of self-consistent runs for 56 of the 58 of those that had both."}, "notes": ["The anisotropy is for 0 K, and includes the dipolar energy. We haven't tested the orbital moments against measurements.", "An element's sites are numbered as they come in the structure.", "The remaining notes are on the crystal's structure and ground state.", "Without a U, r²SCAN+rVV10 can turn an insulating sulfide or selenide with moments into a metal, as r²SCAN did GaV₄S₈ in our tests, though most such metals had no gap in HSE06 either.", "r²SCAN+rVV10 can give a metal moments that are too large, or that the real one lacks, and can choose the wrong order."], "caution": "The crystal's structure or ground state is in some doubt; see the notes after the results.", "values": {"anisotropy_constant_MJ_per_m3": 0.023, "anisotropy_energy_meV_per_magnetic_atom": 0.016, "easy_axis": "[0.16 0 1]", "hard_axis": "[401]", "direction_is_clear_of_the_k_point_error": true, "spin_magnetisation_T": 0.11, "orbital_moments_μB": {"spins along [0.16 0 1]": {"V": -0.02, "S1": 0.001, "S2": 0.002}, "spins along b": {"V": -0.02, "S1": 0.003, "S2": 0.001}}}, "structure": {"cell": {"a": 12.859, "b": 3.325, "c": 5.772, "beta": 116.45}, "sites": [["Ti", "2a", 0, 0, 0], ["V", "2d", 0, 0.5, 0.5], ["S", "4i", 0.1226, 0, 0.4607], ["S", "4i", 0.3757, 0, 0.0454]], "relaxed_in": "r²SCAN+rVV10", "starting_structure": "a calculated one from the Alexandria database"}, "ground_state": {"method": "r²SCAN+rVV10", "program": "dft", "energy_above_hull_meV_per_atom": 35, "magnetic_order": "ferromagnetic", "kind_of_order_is_decided_in_this_method": false}, "notes_on_the_results": {"notes": ["Spin–orbit coupling is added to the collinear state by second variation. In r²SCAN the spin moments within atomic spheres are Ti 0.09, V 1.07, S1 −0.09, S2 −0.06 μB.", "The easiest direction is [0.16 0 1]. Spins along b cost 0.0160 meV per magnetic atom more, and along [401], the hardest, 0.0279. The barrier between the first two is K = 0.0232 MJ/m³, to within about 0.0027 from the k-points and how they are summed.", "In meV per magnetic atom, the energy along b less that along [0.16 0 1] is made of +0.0159 from spin–orbit coupling in second variation with smearing, +0.0037 from removing the smearing and −0.0037 from the dipolar fields between the atoms (without a sample's shape). Half the change in each element's spin–orbit energy is Ti +0.0004, V +0.0111, S +0.0043. That splits what two elements cause together equally between them, and would add up to the first part if second order were exact.", "Orbital moments are means over a site's atoms, projected on orthogonalised (Löwdin) atomic orbitals, in second variation, and positive where parallel to the atom's spin.", "The anisotropy field 2|K|/M would be 0.53 T and the hardness 1.56, but no field, magnetic hardness or energy product is given as a value where μ₀M is under 0.2 T.", "The dipolar part is summed over the spin density of the run without spin–orbit coupling. It leaves out each atom's field on itself, taking an atom to be all the points that lie nearest to it. With touching spheres as the atoms, it would be −0.0032 meV per magnetic atom, in place of −0.0037.", "In its projected form, r²SCAN sees the spin density only along the direction that is being tested, so a tilt of the spins away from that direction has no exchange field.", "The finest k-mesh has 3,072 points. The directions' energies are summed on it by tetrahedra, which have no smearing but converge more slowly with the k-mesh. The density, the spin and orbital moments and the elements' shares have a Gaussian smearing of 0.1 eV. The PAW data and the cutoff, of 429 eV, are the defaults of the DFT code.", "The remaining notes are on the crystal's structure and ground state.", "The magnetic order is undecided, since the lowest states are too close to rank with confidence."]}, "run_times": {"this_property": ["r²SCAN single point (6 atoms, 384 k-points, spin-polarised): 12 s on 4 vCPUs (Intel Xeon).", "NumPy and SciPy, dipolar sum over the spin density: 2 s on 4 vCPUs (Intel Xeon).", "r²SCAN single point with force-theorem magnetic anisotropy, continued from the converged state, 2 runs (6 atoms, 384 k-points, spin-polarised): 26 s and 88 s (3,072-point k-mesh for the non-self-consistent bands) on 4 vCPUs (Intel Xeon).", "Together these used 8.5 vCPU-minutes."]}}